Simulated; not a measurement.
{"series": "Quadrupole couplings: single H atoms in oxygen vacancies in amorphous Ga–Zn oxide (Ga:Zn = 1:1)", "what_changes": "the site", "about": "These values are gathered from the members' own records, and the series may have further members that aren't given here. A pair of members is compared in the methods that have both. The methods disagree on it if two put it in opposite orders, each by more than any stated margin, and it's otherwise too close to tell if one is within that margin. Signs are counted likewise. A percentage is null where the mean size is within the margin. Agreement between methods doesn't show that they're right.", "quantities": [{"quantity": "the size of ⁷¹Ga's C_Q at a metal with a share of the trapped electrons at charge −1 (with two electrons trapped on metals), in MHz", "methods_and_checks": ["Plane-wave PAW DFT in VASP 6.6.1, with the potentials In_d, Ga_d_GW, Zn, O and H, at 450 eV, in a periodic amorphous cell of about 72 metal atoms, made self-consistent at the one k-point (¼, ¼, ¼). Each run begins with a rough one in PBEsol, which in a charged cell gives a BRMIX warning, as it starts from neutral atoms. Every run is a single point at a structure that r²SCAN relaxed in our DFT code, in a cell that a learned potential had quenched. A defect's structure is a minimum from a search about one site. It needn't be the lowest there, nor its charge the stable one. The cell has one defect for about 100 O, and a uniform background cancels any charge. Its O are matched to the perfect film's by the least movement, which also names any vacant site, and a distance from the defect is from the nearest of that site and its H. r²SCAN and LAK are meta-GGAs, and HSE06 is a screened hybrid. A quadrupole coupling, as NMR sees it, is C_Q = eQV_zz/h, where V_zz is the largest principal value in size of the electric field gradient at the nucleus, with the atoms at rest and no spin. η is that tensor's asymmetry, from 0 to 1, and near 1 the sign of C_Q means little. Q is 2.85783 for ²H, −25.58 for ¹⁷O, 772 for ¹¹⁵In, 107 for ⁷¹Ga and 122 for ⁶⁷Zn, in mb (Pyykkö, Mol. Phys. 116, 1328, 2018), the last good to 8%. The cores are frozen, so their polarisation is left out. The atoms described are any H, any hydroxyl's O, the nearest metal to any H on metal and, where electrons are trapped, the nearby metal or pair of metals whose spheres gain most s electrons in r²SCAN. Beside an H, those must also match the metals that hold the electrons in our DFT code. If that leaves no O or no metal, the most changed one is added, which is that within 4 Å whose 1s level the defect moves most, up or down. In, Ga and Zn count as bonded to O within 2.65, 2.35 and 2.5 Å, and to H within 2.45, 2.2 and 2.25, and H to O within 1.3. Against PySCF's r²SCAN with all electrons in 11 small molecules, the gradients at In, Ga and Zn were on average 10 to 12% too small with the usual potentials, and 2 to 4% with semicore ones, which free the next s and p shells. With either they were about 4% too small at O, and 3% too large at H. In four cells of amorphous InGaZnO₄, semicore potentials raised In's by 10%, Ga's by 9% and Zn's by 4%. No value here is corrected for that. In five defects' cells with the usual potentials, a cutoff of 600 eV or four k-points moved an element's in r²SCAN by under 1% on average. No larger cell was tried, and no second code has repeated a film. Against seven measured couplings of Zn, Ga and O in crystalline oxides and hydroxides, r²SCAN's median miss was 20%, which misses our bar of 15%, LAK's 20% and HSE06's 18%. r²SCAN's were 20 to 26% too small at three Ga, 43% at the one Zn, and up to 17% too large at three O. With semicore potentials, which we tried afterwards, its median miss was 18%. We found none at In or H, or in a film."], "members": [{"member": "cell 1, site 110, Ga 12 (3 O)", "note": "Its form is of a sort that in HSE06 is almost never as stable as charge +1, except in Ga-rich films with no In.", "r²SCAN": 25.8, "LAK": 26.3, "HSE06": 27.1}, {"member": "cell 1, site 138, Ga 13 (3 O)", "note": "Its form lies over another that a wider search found at its site. Its form is of a sort that in HSE06 is almost never as stable as charge +1, except in Ga-rich films with no In.", "r²SCAN": 15.7, "LAK": 16.6, "HSE06": 16.7}, {"member": "cell 1, site 151, Ga 29 (3 O)", "note": "Its form lies over another that a wider search found at its site. Its form is of a sort that in HSE06 is almost never as stable as charge +1, except in Ga-rich films with no In.", "r²SCAN": 19.3, "LAK": 19.1, "HSE06": 19.5}, {"member": "cell 1, site 151, from a later search, Ga 15 (3 O)", "note": "Its form is of a sort that in HSE06 is almost never as stable as charge +1, except in Ga-rich films with no In.", "r²SCAN": 19.8, "LAK": 20.6, "HSE06": 20.7}, {"member": "cell 1, site 151, from a later search, Ga 29 (3 O)", "note": "Its form is of a sort that in HSE06 is almost never as stable as charge +1, except in Ga-rich films with no In.", "r²SCAN": 16.2, "LAK": 16.7, "HSE06": 16.7}, {"member": "cell 2, site 102, Ga 1 (3 O)", "note": "Its form is of a sort that in HSE06 is almost never as stable as charge +1, except in Ga-rich films with no In.", "r²SCAN": 29.4, "LAK": 30.2, "HSE06": 30.2}, {"member": "cell 2, site 102, Ga 23 (3 O)", "note": "Its form is of a sort that in HSE06 is almost never as stable as charge +1, except in Ga-rich films with no In.", "r²SCAN": 28.9, "LAK": 29.9, "HSE06": 29.9}, {"member": "cell 2, site 115, Ga 17 (3 O)", "note": "Its form lies over another that a wider search found at its site. Its form is of a sort that in HSE06 is almost never as stable as charge +1, except in Ga-rich films with no In.", "r²SCAN": 21.8, "LAK": 22.8, "HSE06": 23.0}, {"member": "cell 2, site 115, Ga 34 (3 O)", "note": "Its form lies over another that a wider search found at its site. Its form is of a sort that in HSE06 is almost never as stable as charge +1, except in Ga-rich films with no In.", "r²SCAN": 22.7, "LAK": 24.2, "HSE06": 23.8}, {"member": "cell 2, site 115, from a later search, Ga 17 (3 O)", "note": "Its form is of a sort that in HSE06 is almost never as stable as charge +1, except in Ga-rich films with no In.", "r²SCAN": 22.3, "LAK": 23.0, "HSE06": 23.4}, {"member": "cell 2, site 98, Ga 35 (3 O)", "note": "Its form lies over another that a wider search found at its site. Its form is of a sort that in HSE06 is almost never as stable as charge +1, except in Ga-rich films with no In.", "r²SCAN": 26.0, "LAK": 27.4, "HSE06": 27.6}, {"member": "cell 3, site 128, Ga 15 (3 O)", "note": "Its form lies over another that a wider search found at its site. Its form is of a sort that in HSE06 is almost never as stable as charge +1, except in Ga-rich films with no In.", "r²SCAN": 22.6, "LAK": 24.1, "HSE06": 24.1}, {"member": "cell 4, site 106, Ga 24 (3 O)", "note": "Its form is of a sort that in HSE06 is almost never as stable as charge +1, except in Ga-rich films with no In.", "r²SCAN": 23.9, "LAK": 24.9, "HSE06": 25.1}, {"member": "cell 4, site 148, Ga 10 (2 O and 1 H)", "note": "Its form is of a sort that in HSE06 is almost never as stable as charge +1, except in Ga-rich films with no In.", "r²SCAN": 12.7, "LAK": 13.4, "HSE06": 14.0}, {"member": "cell 4, site 148, Ga 21 (3 O)", "note": "Its form is of a sort that in HSE06 is almost never as stable as charge +1, except in Ga-rich films with no In.", "r²SCAN": 21.4, "LAK": 22.5, "HSE06": 22.4}, {"member": "cell 4, site 72, Ga 19 (3 O)", "note": "Its form leaves a lasting rearrangement of the film. Its form is of a sort that in HSE06 is almost never as stable as charge +1, except in Ga-rich films with no In.", "r²SCAN": 27.0, "LAK": 28.2, "HSE06": 28.4}, {"member": "cell 5, site 101, Ga 26 (3 O and 1 H)", "note": "Its form is of a sort that in HSE06 is almost never as stable as charge +1, except in Ga-rich films with no In.", "r²SCAN": 20.6, "LAK": 20.9, "HSE06": 21.7}, {"member": "cell 5, site 148, Ga 31 (2 O and 1 H)", "note": "Its form is of a sort that in HSE06 is almost never as stable as charge +1, except in Ga-rich films with no In.", "r²SCAN": 21.0, "LAK": 22.4, "HSE06": 22.0}, {"member": "cell 5, site 148, Ga 4 (3 O)", "note": "Its form is of a sort that in HSE06 is almost never as stable as charge +1, except in Ga-rich films with no In.", "r²SCAN": 28.3, "LAK": 29.1, "HSE06": 29.2}, {"member": "cell 6, site 107, Ga 17 (2 O and 1 H)", "note": "Its form leaves a lasting rearrangement of the film. Its form is of a sort that in HSE06 is almost never as stable as charge +1, except in Ga-rich films with no In.", "r²SCAN": 32.9, "LAK": 33.3, "HSE06": 34.5}, {"member": "cell 6, site 107, Ga 4 (3 O)", "note": "Its form leaves a lasting rearrangement of the film. Its form is of a sort that in HSE06 is almost never as stable as charge +1, except in Ga-rich films with no In.", "r²SCAN": 24.9, "LAK": 25.5, "HSE06": 25.9}, {"member": "cell 6, site 89, Ga 13 (3 O)", "note": "Its form is of a sort that in HSE06 is almost never as stable as charge +1, except in Ga-rich films with no In.", "r²SCAN": 39.1, "LAK": 40.8, "HSE06": 40.5}, {"member": "cell 7, site 116, Ga 8 (2 O and 1 H)", "note": "Its form is of a sort that in HSE06 is almost never as stable as charge +1, except in Ga-rich films with no In.", "r²SCAN": 19.1, "LAK": 19.8, "HSE06": 19.6}, {"member": "cell 7, site 116, Ga 9 (3 O)", "note": "Its form is of a sort that in HSE06 is almost never as stable as charge +1, except in Ga-rich films with no In.", "r²SCAN": 21.6, "LAK": 22.9, "HSE06": 22.7}, {"member": "cell 7, site 82, Ga 2 (3 O)", "note": "Its form is of a sort that in HSE06 is almost never as stable as charge +1, except in Ga-rich films with no In.", "r²SCAN": 38.6, "LAK": 39.2, "HSE06": 39.8}, {"member": "cell 7, site 87, Ga 22 (2 O and 1 H)", "note": "Its form is of a sort that in HSE06 is almost never as stable as charge +1, except in Ga-rich films with no In.", "r²SCAN": 20.4, "LAK": 21.0, "HSE06": 21.0}, {"member": "cell 8, site 138, Ga 0 (3 O)", "note": "Its form is of a sort that in HSE06 is almost never as stable as charge +1, except in Ga-rich films with no In.", "r²SCAN": 34.8, "LAK": 36.3, "HSE06": 36.4}, {"member": "cell 8, site 152, Ga 28 (2 O and 1 H)", "note": "Its form is of a sort that in HSE06 is almost never as stable as charge +1, except in Ga-rich films with no In.", "r²SCAN": 50.5, "LAK": 51.8, "HSE06": 52.5}], "agreement": {"margin": 0.2, "all methods": {"on_each_member's_sign": {"agree": 28, "disagree": 0}, "on_each_pair's_order": {"agree": 368, "disagree": 0, "too_close_to_tell": 10}}, "LAK against r²SCAN": {"on_each_member's_sign": {"agree": 28, "disagree": 0}, "on_each_pair's_order": {"agree": 368, "disagree": 0, "too_close_to_tell": 10}, "mean_difference": 0.914, "mean_absolute_difference_as_percent_of_the_mean_size": 3.7, "mean_absolute_difference_in_changes_between_members_as_percent_of_their_mean_size": 5.9}, "HSE06 against r²SCAN": {"on_each_member's_sign": {"agree": 28, "disagree": 0}, "on_each_pair's_order": {"agree": 371, "disagree": 0, "too_close_to_tell": 7}, "mean_difference": 1.11, "mean_absolute_difference_as_percent_of_the_mean_size": 4.4, "mean_absolute_difference_in_changes_between_members_as_percent_of_their_mean_size": 5.0}}}, {"quantity": "the size of ²H's C_Q at an H on metal at charge −1 (with two electrons trapped on metals), in MHz", "methods_and_checks": ["Plane-wave PAW DFT in VASP 6.6.1, with the potentials In_d, Ga_d_GW, Zn, O and H, at 450 eV, in a periodic amorphous cell of about 72 metal atoms, made self-consistent at the one k-point (¼, ¼, ¼). Each run begins with a rough one in PBEsol, which in a charged cell gives a BRMIX warning, as it starts from neutral atoms. Every run is a single point at a structure that r²SCAN relaxed in our DFT code, in a cell that a learned potential had quenched. A defect's structure is a minimum from a search about one site. It needn't be the lowest there, nor its charge the stable one. The cell has one defect for about 100 O, and a uniform background cancels any charge. Its O are matched to the perfect film's by the least movement, which also names any vacant site, and a distance from the defect is from the nearest of that site and its H. r²SCAN and LAK are meta-GGAs, and HSE06 is a screened hybrid. A quadrupole coupling, as NMR sees it, is C_Q = eQV_zz/h, where V_zz is the largest principal value in size of the electric field gradient at the nucleus, with the atoms at rest and no spin. η is that tensor's asymmetry, from 0 to 1, and near 1 the sign of C_Q means little. Q is 2.85783 for ²H, −25.58 for ¹⁷O, 772 for ¹¹⁵In, 107 for ⁷¹Ga and 122 for ⁶⁷Zn, in mb (Pyykkö, Mol. Phys. 116, 1328, 2018), the last good to 8%. The cores are frozen, so their polarisation is left out. The atoms described are any H, any hydroxyl's O, the nearest metal to any H on metal and, where electrons are trapped, the nearby metal or pair of metals whose spheres gain most s electrons in r²SCAN. Beside an H, those must also match the metals that hold the electrons in our DFT code. If that leaves no O or no metal, the most changed one is added, which is that within 4 Å whose 1s level the defect moves most, up or down. In, Ga and Zn count as bonded to O within 2.65, 2.35 and 2.5 Å, and to H within 2.45, 2.2 and 2.25, and H to O within 1.3. Against PySCF's r²SCAN with all electrons in 11 small molecules, the gradients at In, Ga and Zn were on average 10 to 12% too small with the usual potentials, and 2 to 4% with semicore ones, which free the next s and p shells. With either they were about 4% too small at O, and 3% too large at H. In four cells of amorphous InGaZnO₄, semicore potentials raised In's by 10%, Ga's by 9% and Zn's by 4%. No value here is corrected for that. In five defects' cells with the usual potentials, a cutoff of 600 eV or four k-points moved an element's in r²SCAN by under 1% on average. No larger cell was tried, and no second code has repeated a film. Against seven measured couplings of Zn, Ga and O in crystalline oxides and hydroxides, r²SCAN's median miss was 20%, which misses our bar of 15%, LAK's 20% and HSE06's 18%. r²SCAN's were 20 to 26% too small at three Ga, 43% at the one Zn, and up to 17% too large at three O. With semicore potentials, which we tried afterwards, its median miss was 18%. We found none at In or H, or in a film."], "members": [{"member": "cell 1, site 110, H 161 (Zn2)", "note": "Its form is of a sort that in HSE06 is almost never as stable as charge +1, except in Ga-rich films with no In.", "r²SCAN": 0.049, "LAK": 0.051, "HSE06": 0.05}, {"member": "cell 1, site 138, H 161 (GaZn)", "note": "Its form lies over another that a wider search found at its site. Its form is of a sort that in HSE06 is almost never as stable as charge +1, except in Ga-rich films with no In.", "r²SCAN": 0.065, "LAK": 0.067, "HSE06": 0.067}, {"member": "cell 1, site 151, H 161 (GaZn)", "note": "Its form lies over another that a wider search found at its site. Its form is of a sort that in HSE06 is almost never as stable as charge +1, except in Ga-rich films with no In.", "r²SCAN": 0.055, "LAK": 0.057, "HSE06": 0.057}, {"member": "cell 1, site 151, from a later search, H 161 (Zn2)", "note": "Its form is of a sort that in HSE06 is almost never as stable as charge +1, except in Ga-rich films with no In.", "r²SCAN": 0.085, "LAK": 0.087, "HSE06": 0.088}, {"member": "cell 2, site 102, H 161 (Ga2)", "note": "Its form is of a sort that in HSE06 is almost never as stable as charge +1, except in Ga-rich films with no In.", "r²SCAN": 0.09, "LAK": 0.093, "HSE06": 0.092}, {"member": "cell 2, site 115, H 161 (GaZn)", "note": "Its form lies over another that a wider search found at its site. Its form is of a sort that in HSE06 is almost never as stable as charge +1, except in Ga-rich films with no In.", "r²SCAN": 0.076, "LAK": 0.08, "HSE06": 0.078}, {"member": "cell 2, site 115, from a later search, H 161 (Zn2)", "note": "Its form is of a sort that in HSE06 is almost never as stable as charge +1, except in Ga-rich films with no In.", "r²SCAN": 0.066, "LAK": 0.068, "HSE06": 0.069}, {"member": "cell 2, site 98, H 161 (Zn2)", "note": "Its form lies over another that a wider search found at its site. Its form is of a sort that in HSE06 is almost never as stable as charge +1, except in Ga-rich films with no In.", "r²SCAN": 0.072, "LAK": 0.074, "HSE06": 0.075}, {"member": "cell 2, site 98, from a later search, H 161 (GaZn)", "note": "Its form is shallow in r²SCAN, and may ionise in a larger cell. Its form lies over another that a wider search found at its site. Its form is of a sort that in HSE06 is almost never as stable as charge +1, except in Ga-rich films with no In.", "r²SCAN": 0.064, "LAK": 0.066, "HSE06": 0.067}, {"member": "cell 3, site 128, H 161 (Zn2)", "note": "Its form lies over another that a wider search found at its site. Its form is of a sort that in HSE06 is almost never as stable as charge +1, except in Ga-rich films with no In.", "r²SCAN": 0.075, "LAK": 0.077, "HSE06": 0.078}, {"member": "cell 3, site 78, H 161 (GaZn)", "note": "Its form is shallow in r²SCAN, and may ionise in a larger cell. Its form is of a sort that in HSE06 is almost never as stable as charge +1, except in Ga-rich films with no In.", "r²SCAN": 0.067, "LAK": 0.07, "HSE06": 0.069}, {"member": "cell 3, site 89, H 161 (Ga)", "note": "Its form leaves a lasting rearrangement of the film. Its form lies over another that a wider search found at its site. Its form is of a sort that in HSE06 is almost never as stable as charge +1, except in Ga-rich films with no In.", "r²SCAN": 0.074, "LAK": 0.077, "HSE06": 0.075}, {"member": "cell 4, site 106, H 161 (Zn2)", "note": "Its form is of a sort that in HSE06 is almost never as stable as charge +1, except in Ga-rich films with no In.", "r²SCAN": 0.082, "LAK": 0.085, "HSE06": 0.084}, {"member": "cell 4, site 148, H 161 (GaZn2)", "note": "Its form is of a sort that in HSE06 is almost never as stable as charge +1, except in Ga-rich films with no In.", "r²SCAN": 0.046, "LAK": 0.047, "HSE06": 0.047}, {"member": "cell 4, site 72, H 161 (GaZn)", "note": "Its form leaves a lasting rearrangement of the film. Its form is of a sort that in HSE06 is almost never as stable as charge +1, except in Ga-rich films with no In.", "r²SCAN": 0.044, "LAK": 0.046, "HSE06": 0.044}, {"member": "cell 5, site 101, H 161 (Ga2)", "note": "Its form is of a sort that in HSE06 is almost never as stable as charge +1, except in Ga-rich films with no In.", "r²SCAN": 0.077, "LAK": 0.081, "HSE06": 0.079}, {"member": "cell 5, site 148, H 161 (GaZn)", "note": "Its form is of a sort that in HSE06 is almost never as stable as charge +1, except in Ga-rich films with no In.", "r²SCAN": 0.079, "LAK": 0.082, "HSE06": 0.082}, {"member": "cell 5, site 79, H 161 (Ga)", "note": "Its form is of a sort that in HSE06 is almost never as stable as charge +1, except in Ga-rich films with no In.", "r²SCAN": 0.079, "LAK": 0.082, "HSE06": 0.079}, {"member": "cell 6, site 107, H 161 (GaZn)", "note": "Its form leaves a lasting rearrangement of the film. Its form is of a sort that in HSE06 is almost never as stable as charge +1, except in Ga-rich films with no In.", "r²SCAN": 0.068, "LAK": 0.07, "HSE06": 0.07}, {"member": "cell 6, site 135, H 161 (GaZn)", "note": "Its form is shallow in r²SCAN, and may ionise in a larger cell. Its form lies over another that a wider search found at its site. Its form is of a sort that in HSE06 is almost never as stable as charge +1, except in Ga-rich films with no In.", "r²SCAN": 0.067, "LAK": 0.069, "HSE06": 0.068}, {"member": "cell 6, site 89, H 161 (GaZn)", "note": "Its form is of a sort that in HSE06 is almost never as stable as charge +1, except in Ga-rich films with no In.", "r²SCAN": 0.07, "LAK": 0.073, "HSE06": 0.071}, {"member": "cell 7, site 116, H 161 (GaZn)", "note": "Its form is of a sort that in HSE06 is almost never as stable as charge +1, except in Ga-rich films with no In.", "r²SCAN": 0.078, "LAK": 0.081, "HSE06": 0.08}, {"member": "cell 7, site 82, H 161 (Zn2)", "note": "Its form is of a sort that in HSE06 is almost never as stable as charge +1, except in Ga-rich films with no In.", "r²SCAN": 0.07, "LAK": 0.071, "HSE06": 0.072}, {"member": "cell 7, site 87, H 161 (Ga2)", "note": "Its form is of a sort that in HSE06 is almost never as stable as charge +1, except in Ga-rich films with no In.", "r²SCAN": 0.078, "LAK": 0.081, "HSE06": 0.079}, {"member": "cell 8, site 138, H 161 (Ga)", "note": "Its form is of a sort that in HSE06 is almost never as stable as charge +1, except in Ga-rich films with no In.", "r²SCAN": 0.081, "LAK": 0.084, "HSE06": 0.081}, {"member": "cell 8, site 152, H 161 (Ga2)", "note": "Its form is of a sort that in HSE06 is almost never as stable as charge +1, except in Ga-rich films with no In.", "r²SCAN": 0.078, "LAK": 0.081, "HSE06": 0.079}, {"member": "cell 8, site 98, H 161 (Zn2)", "note": "Its form is of a sort that in HSE06 is almost never as stable as charge +1, except in Ga-rich films with no In. Its form relaxes to another structure in HSE06.", "r²SCAN": 0.062, "LAK": 0.064, "HSE06": 0.063}], "agreement": {"margin": 0.002, "all methods": {"on_each_member's_sign": {"agree": 27, "disagree": 0}, "on_each_pair's_order": {"agree": 288, "disagree": 0, "too_close_to_tell": 63}}, "LAK against r²SCAN": {"on_each_member's_sign": {"agree": 27, "disagree": 0}, "on_each_pair's_order": {"agree": 301, "disagree": 0, "too_close_to_tell": 50}, "mean_difference": 0.00248, "mean_absolute_difference_as_percent_of_the_mean_size": 3.5, "mean_absolute_difference_in_changes_between_members_as_percent_of_their_mean_size": 6.2}, "HSE06 against r²SCAN": {"on_each_member's_sign": {"agree": 27, "disagree": 0}, "on_each_pair's_order": {"agree": 292, "disagree": 0, "too_close_to_tell": 59}, "mean_difference": 0.0017, "mean_absolute_difference_as_percent_of_the_mean_size": 2.4, "mean_absolute_difference_in_changes_between_members_as_percent_of_their_mean_size": 8.3}}}, {"quantity": "the size of ²H's C_Q at an H on metal at charge +1, in MHz", "methods_and_checks": ["Plane-wave PAW DFT in VASP 6.6.1, with the potentials In_d, Ga_d_GW, Zn, O and H, at 450 eV, in a periodic amorphous cell of about 72 metal atoms, made self-consistent at the one k-point (¼, ¼, ¼). Each run begins with a rough one in PBEsol, which in a charged cell gives a BRMIX warning, as it starts from neutral atoms. Every run is a single point at a structure that r²SCAN relaxed in our DFT code, in a cell that a learned potential had quenched. A defect's structure is a minimum from a search about one site. It needn't be the lowest there, nor its charge the stable one. The cell has one defect for about 100 O, and a uniform background cancels any charge. Its O are matched to the perfect film's by the least movement, which also names any vacant site, and a distance from the defect is from the nearest of that site and its H. r²SCAN and LAK are meta-GGAs, and HSE06 is a screened hybrid. A quadrupole coupling, as NMR sees it, is C_Q = eQV_zz/h, where V_zz is the largest principal value in size of the electric field gradient at the nucleus, with the atoms at rest and no spin. η is that tensor's asymmetry, from 0 to 1, and near 1 the sign of C_Q means little. Q is 2.85783 for ²H, −25.58 for ¹⁷O, 772 for ¹¹⁵In, 107 for ⁷¹Ga and 122 for ⁶⁷Zn, in mb (Pyykkö, Mol. Phys. 116, 1328, 2018), the last good to 8%. The cores are frozen, so their polarisation is left out. The atoms described are any H, any hydroxyl's O, the nearest metal to any H on metal and, where electrons are trapped, the nearby metal or pair of metals whose spheres gain most s electrons in r²SCAN. Beside an H, those must also match the metals that hold the electrons in our DFT code. If that leaves no O or no metal, the most changed one is added, which is that within 4 Å whose 1s level the defect moves most, up or down. In, Ga and Zn count as bonded to O within 2.65, 2.35 and 2.5 Å, and to H within 2.45, 2.2 and 2.25, and H to O within 1.3. Against PySCF's r²SCAN with all electrons in 11 small molecules, the gradients at In, Ga and Zn were on average 10 to 12% too small with the usual potentials, and 2 to 4% with semicore ones, which free the next s and p shells. With either they were about 4% too small at O, and 3% too large at H. In four cells of amorphous InGaZnO₄, semicore potentials raised In's by 10%, Ga's by 9% and Zn's by 4%. No value here is corrected for that. In five defects' cells with the usual potentials, a cutoff of 600 eV or four k-points moved an element's in r²SCAN by under 1% on average. No larger cell was tried, and no second code has repeated a film. Against seven measured couplings of Zn, Ga and O in crystalline oxides and hydroxides, r²SCAN's median miss was 20%, which misses our bar of 15%, LAK's 20% and HSE06's 18%. r²SCAN's were 20 to 26% too small at three Ga, 43% at the one Zn, and up to 17% too large at three O. With semicore potentials, which we tried afterwards, its median miss was 18%. We found none at In or H, or in a film."], "members": [{"member": "cell 1, site 110, H 161 (Zn2)", "note": "Its form leaves a lasting rearrangement of the film.", "r²SCAN": 0.106, "LAK": 0.109, "HSE06": 0.109}, {"member": "cell 1, site 138, H 161 (Zn2)", "note": "Its form leaves a lasting rearrangement of the film.", "r²SCAN": 0.053, "LAK": 0.055, "HSE06": 0.056}, {"member": "cell 1, site 151, H 161 (GaZn)", "r²SCAN": 0.063, "LAK": 0.065, "HSE06": 0.064}, {"member": "cell 2, site 102, H 161 (Ga2)", "r²SCAN": 0.055, "LAK": 0.058, "HSE06": 0.057}, {"member": "cell 2, site 115, H 161 (GaZn)", "r²SCAN": 0.068, "LAK": 0.07, "HSE06": 0.07}, {"member": "cell 2, site 98, H 161 (Zn2)", "r²SCAN": 0.06, "LAK": 0.062, "HSE06": 0.063}, {"member": "cell 3, site 128, H 161 (Zn2)", "r²SCAN": 0.098, "LAK": 0.101, "HSE06": 0.101}, {"member": "cell 3, site 78, H 161 (GaZn)", "r²SCAN": 0.066, "LAK": 0.068, "HSE06": 0.068}, {"member": "cell 3, site 89, H 161 (GaZn)", "r²SCAN": 0.067, "LAK": 0.07, "HSE06": 0.068}, {"member": "cell 4, site 106, H 161 (Zn2)", "r²SCAN": 0.064, "LAK": 0.066, "HSE06": 0.066}, {"member": "cell 4, site 148, H 161 (Ga2)", "r²SCAN": 0.074, "LAK": 0.077, "HSE06": 0.076}, {"member": "cell 4, site 72, H 161 (Ga2Zn)", "r²SCAN": 0.076, "LAK": 0.08, "HSE06": 0.08}, {"member": "cell 5, site 101, H 161 (GaZn)", "r²SCAN": 0.083, "LAK": 0.086, "HSE06": 0.086}, {"member": "cell 5, site 148, H 161 (Ga)", "r²SCAN": 0.078, "LAK": 0.081, "HSE06": 0.078}, {"member": "cell 5, site 79, H 161 (Ga)", "r²SCAN": 0.078, "LAK": 0.081, "HSE06": 0.078}, {"member": "cell 6, site 107, H 161 (GaZn)", "r²SCAN": 0.078, "LAK": 0.08, "HSE06": 0.079}, {"member": "cell 6, site 135, H 161 (GaZn2)", "r²SCAN": 0.051, "LAK": 0.053, "HSE06": 0.054}, {"member": "cell 6, site 89, H 161 (GaZn)", "r²SCAN": 0.075, "LAK": 0.078, "HSE06": 0.077}, {"member": "cell 7, site 116, H 161 (GaZn)", "r²SCAN": 0.087, "LAK": 0.09, "HSE06": 0.089}, {"member": "cell 7, site 82, H 161 (GaZn)", "r²SCAN": 0.064, "LAK": 0.066, "HSE06": 0.066}, {"member": "cell 7, site 87, H 161 (Zn2)", "note": "Its form leaves a lasting rearrangement of the film.", "r²SCAN": 0.06, "LAK": 0.062, "HSE06": 0.061}, {"member": "cell 8, site 138, H 161 (GaZn)", "r²SCAN": 0.071, "LAK": 0.074, "HSE06": 0.074}, {"member": "cell 8, site 152, H 161 (GaZn)", "r²SCAN": 0.079, "LAK": 0.082, "HSE06": 0.08}, {"member": "cell 8, site 98, H 161 (GaZn2)", "r²SCAN": 0.047, "LAK": 0.048, "HSE06": 0.049}], "agreement": {"margin": 0.002, "all methods": {"on_each_member's_sign": {"agree": 24, "disagree": 0}, "on_each_pair's_order": {"agree": 243, "disagree": 0, "too_close_to_tell": 33}}, "LAK against r²SCAN": {"on_each_member's_sign": {"agree": 24, "disagree": 0}, "on_each_pair's_order": {"agree": 251, "disagree": 0, "too_close_to_tell": 25}, "mean_difference": 0.00254, "mean_absolute_difference_as_percent_of_the_mean_size": 3.6, "mean_absolute_difference_in_changes_between_members_as_percent_of_their_mean_size": 4.3}, "HSE06 against r²SCAN": {"on_each_member's_sign": {"agree": 24, "disagree": 0}, "on_each_pair's_order": {"agree": 243, "disagree": 0, "too_close_to_tell": 33}, "mean_difference": 0.002, "mean_absolute_difference_as_percent_of_the_mean_size": 2.8, "mean_absolute_difference_in_changes_between_members_as_percent_of_their_mean_size": 7.1}}}, {"quantity": "the size of ¹⁷O's C_Q at the most changed O within 4 Å at charge +1, in MHz", "methods_and_checks": ["Plane-wave PAW DFT in VASP 6.6.1, with the potentials In_d, Ga_d_GW, Zn, O and H, at 450 eV, in a periodic amorphous cell of about 72 metal atoms, made self-consistent at the one k-point (¼, ¼, ¼). Each run begins with a rough one in PBEsol, which in a charged cell gives a BRMIX warning, as it starts from neutral atoms. Every run is a single point at a structure that r²SCAN relaxed in our DFT code, in a cell that a learned potential had quenched. A defect's structure is a minimum from a search about one site. It needn't be the lowest there, nor its charge the stable one. The cell has one defect for about 100 O, and a uniform background cancels any charge. Its O are matched to the perfect film's by the least movement, which also names any vacant site, and a distance from the defect is from the nearest of that site and its H. r²SCAN and LAK are meta-GGAs, and HSE06 is a screened hybrid. A quadrupole coupling, as NMR sees it, is C_Q = eQV_zz/h, where V_zz is the largest principal value in size of the electric field gradient at the nucleus, with the atoms at rest and no spin. η is that tensor's asymmetry, from 0 to 1, and near 1 the sign of C_Q means little. Q is 2.85783 for ²H, −25.58 for ¹⁷O, 772 for ¹¹⁵In, 107 for ⁷¹Ga and 122 for ⁶⁷Zn, in mb (Pyykkö, Mol. Phys. 116, 1328, 2018), the last good to 8%. The cores are frozen, so their polarisation is left out. The atoms described are any H, any hydroxyl's O, the nearest metal to any H on metal and, where electrons are trapped, the nearby metal or pair of metals whose spheres gain most s electrons in r²SCAN. Beside an H, those must also match the metals that hold the electrons in our DFT code. If that leaves no O or no metal, the most changed one is added, which is that within 4 Å whose 1s level the defect moves most, up or down. In, Ga and Zn count as bonded to O within 2.65, 2.35 and 2.5 Å, and to H within 2.45, 2.2 and 2.25, and H to O within 1.3. Against PySCF's r²SCAN with all electrons in 11 small molecules, the gradients at In, Ga and Zn were on average 10 to 12% too small with the usual potentials, and 2 to 4% with semicore ones, which free the next s and p shells. With either they were about 4% too small at O, and 3% too large at H. In four cells of amorphous InGaZnO₄, semicore potentials raised In's by 10%, Ga's by 9% and Zn's by 4%. No value here is corrected for that. In five defects' cells with the usual potentials, a cutoff of 600 eV or four k-points moved an element's in r²SCAN by under 1% on average. No larger cell was tried, and no second code has repeated a film. Against seven measured couplings of Zn, Ga and O in crystalline oxides and hydroxides, r²SCAN's median miss was 20%, which misses our bar of 15%, LAK's 20% and HSE06's 18%. r²SCAN's were 20 to 26% too small at three Ga, 43% at the one Zn, and up to 17% too large at three O. With semicore potentials, which we tried afterwards, its median miss was 18%. We found none at In or H, or in a film."], "members": [{"member": "cell 1, site 110, O 149 (Ga2Zn2)", "note": "Its form leaves a lasting rearrangement of the film.", "r²SCAN": 2.62, "LAK": 2.55, "HSE06": 2.69}, {"member": "cell 1, site 138, O 126 (Ga3Zn)", "note": "Its form leaves a lasting rearrangement of the film.", "r²SCAN": 3.88, "LAK": 3.7, "HSE06": 4.05}, {"member": "cell 1, site 151, O 77 (GaZn2)", "r²SCAN": 5.35, "LAK": 4.98, "HSE06": 5.55}, {"member": "cell 2, site 102, O 142 (Ga2Zn)", "r²SCAN": 5.77, "LAK": 5.5, "HSE06": 5.92}, {"member": "cell 2, site 115, O 135 (Ga3)", "r²SCAN": 4.67, "LAK": 4.47, "HSE06": 4.79}, {"member": "cell 2, site 98, O 85 (Ga2Zn2)", "r²SCAN": 2.93, "LAK": 2.81, "HSE06": 3.05}, {"member": "cell 3, site 128, O 130 (Ga3)", "r²SCAN": 5.66, "LAK": 5.36, "HSE06": 5.81}, {"member": "cell 3, site 78, O 94 (GaZn2)", "r²SCAN": 5.19, "LAK": 4.72, "HSE06": 5.38}, {"member": "cell 3, site 89, O 141 (Ga2Zn)", "r²SCAN": 5.78, "LAK": 5.37, "HSE06": 6.01}, {"member": "cell 4, site 106, O 83 (Ga3)", "r²SCAN": 4.21, "LAK": 3.81, "HSE06": 4.45}, {"member": "cell 4, site 148, O 154 (Ga2Zn)", "r²SCAN": 6.13, "LAK": 5.74, "HSE06": 6.35}, {"member": "cell 4, site 72, O 128 (GaZn2)", "r²SCAN": 5.22, "LAK": 4.79, "HSE06": 5.42}, {"member": "cell 5, site 101, O 119 (Ga2Zn)", "r²SCAN": 3.8, "LAK": 3.64, "HSE06": 3.93}, {"member": "cell 5, site 148, O 151 (Ga2Zn2)", "r²SCAN": 1.76, "LAK": 1.64, "HSE06": 1.9}, {"member": "cell 5, site 79, O 93 (Ga2Zn2)", "r²SCAN": 1.88, "LAK": 1.79, "HSE06": 1.94}, {"member": "cell 6, site 107, O 84 (Ga2Zn)", "r²SCAN": 6.19, "LAK": 5.85, "HSE06": 6.38}, {"member": "cell 6, site 135, O 116 (Ga2Zn)", "r²SCAN": 5.03, "LAK": 4.77, "HSE06": 5.14}, {"member": "cell 6, site 89, O 100 (Ga2Zn)", "r²SCAN": 5.43, "LAK": 5.01, "HSE06": 5.67}, {"member": "cell 7, site 116, O 102 (Ga2Zn)", "r²SCAN": 5.45, "LAK": 4.98, "HSE06": 5.67}, {"member": "cell 7, site 82, O 150 (Ga2Zn2)", "r²SCAN": 2.07, "LAK": 1.99, "HSE06": 2.13}, {"member": "cell 7, site 87, O 119 (Ga3)", "note": "Its form leaves a lasting rearrangement of the film.", "r²SCAN": 5.84, "LAK": 5.48, "HSE06": 6.05}, {"member": "cell 8, site 138, O 157 (GaZn2)", "r²SCAN": 4.38, "LAK": 4.18, "HSE06": 4.51}, {"member": "cell 8, site 152, O 99 (Ga2Zn)", "r²SCAN": 5.9, "LAK": 5.5, "HSE06": 6.09}, {"member": "cell 8, site 98, O 128 (Ga2Zn2)", "r²SCAN": 2.21, "LAK": 2.14, "HSE06": 2.34}], "agreement": {"margin": 0.02, "all methods": {"on_each_member's_sign": {"agree": 24, "disagree": 0}, "on_each_pair's_order": {"agree": 267, "disagree": 2, "too_close_to_tell": 7}}, "LAK against r²SCAN": {"on_each_member's_sign": {"agree": 24, "disagree": 0}, "on_each_pair's_order": {"agree": 267, "disagree": 1, "too_close_to_tell": 8}, "mean_difference": -0.274, "mean_absolute_difference_as_percent_of_the_mean_size": 6.1, "mean_absolute_difference_in_changes_between_members_as_percent_of_their_mean_size": 9.7}, "HSE06 against r²SCAN": {"on_each_member's_sign": {"agree": 24, "disagree": 0}, "on_each_pair's_order": {"agree": 274, "disagree": 0, "too_close_to_tell": 2}, "mean_difference": 0.161, "mean_absolute_difference_as_percent_of_the_mean_size": 3.6, "mean_absolute_difference_in_changes_between_members_as_percent_of_their_mean_size": 3.9}}}, {"quantity": "the size of ¹⁷O's C_Q at the most changed O within 4 Å at charge −1 (with two electrons trapped on metals), in MHz", "methods_and_checks": ["Plane-wave PAW DFT in VASP 6.6.1, with the potentials In_d, Ga_d_GW, Zn, O and H, at 450 eV, in a periodic amorphous cell of about 72 metal atoms, made self-consistent at the one k-point (¼, ¼, ¼). Each run begins with a rough one in PBEsol, which in a charged cell gives a BRMIX warning, as it starts from neutral atoms. Every run is a single point at a structure that r²SCAN relaxed in our DFT code, in a cell that a learned potential had quenched. A defect's structure is a minimum from a search about one site. It needn't be the lowest there, nor its charge the stable one. The cell has one defect for about 100 O, and a uniform background cancels any charge. Its O are matched to the perfect film's by the least movement, which also names any vacant site, and a distance from the defect is from the nearest of that site and its H. r²SCAN and LAK are meta-GGAs, and HSE06 is a screened hybrid. A quadrupole coupling, as NMR sees it, is C_Q = eQV_zz/h, where V_zz is the largest principal value in size of the electric field gradient at the nucleus, with the atoms at rest and no spin. η is that tensor's asymmetry, from 0 to 1, and near 1 the sign of C_Q means little. Q is 2.85783 for ²H, −25.58 for ¹⁷O, 772 for ¹¹⁵In, 107 for ⁷¹Ga and 122 for ⁶⁷Zn, in mb (Pyykkö, Mol. Phys. 116, 1328, 2018), the last good to 8%. The cores are frozen, so their polarisation is left out. The atoms described are any H, any hydroxyl's O, the nearest metal to any H on metal and, where electrons are trapped, the nearby metal or pair of metals whose spheres gain most s electrons in r²SCAN. Beside an H, those must also match the metals that hold the electrons in our DFT code. If that leaves no O or no metal, the most changed one is added, which is that within 4 Å whose 1s level the defect moves most, up or down. In, Ga and Zn count as bonded to O within 2.65, 2.35 and 2.5 Å, and to H within 2.45, 2.2 and 2.25, and H to O within 1.3. Against PySCF's r²SCAN with all electrons in 11 small molecules, the gradients at In, Ga and Zn were on average 10 to 12% too small with the usual potentials, and 2 to 4% with semicore ones, which free the next s and p shells. With either they were about 4% too small at O, and 3% too large at H. In four cells of amorphous InGaZnO₄, semicore potentials raised In's by 10%, Ga's by 9% and Zn's by 4%. No value here is corrected for that. In five defects' cells with the usual potentials, a cutoff of 600 eV or four k-points moved an element's in r²SCAN by under 1% on average. No larger cell was tried, and no second code has repeated a film. Against seven measured couplings of Zn, Ga and O in crystalline oxides and hydroxides, r²SCAN's median miss was 20%, which misses our bar of 15%, LAK's 20% and HSE06's 18%. r²SCAN's were 20 to 26% too small at three Ga, 43% at the one Zn, and up to 17% too large at three O. With semicore potentials, which we tried afterwards, its median miss was 18%. We found none at In or H, or in a film."], "members": [{"member": "cell 1, site 110, O 97 (GaZn3)", "note": "Its form is of a sort that in HSE06 is almost never as stable as charge +1, except in Ga-rich films with no In.", "r²SCAN": 1.74, "LAK": 1.63, "HSE06": 1.81}, {"member": "cell 1, site 138, O 136 (Ga2)", "note": "Its form lies over another that a wider search found at its site. Its form is of a sort that in HSE06 is almost never as stable as charge +1, except in Ga-rich films with no In.", "r²SCAN": 4.61, "LAK": 4.26, "HSE06": 4.81}, {"member": "cell 1, site 151, O 113 (Ga3)", "note": "Its form lies over another that a wider search found at its site. Its form is of a sort that in HSE06 is almost never as stable as charge +1, except in Ga-rich films with no In.", "r²SCAN": 5.19, "LAK": 4.81, "HSE06": 5.39}, {"member": "cell 1, site 151, from a later search, O 106 (Zn4)", "note": "Its form is of a sort that in HSE06 is almost never as stable as charge +1, except in Ga-rich films with no In.", "r²SCAN": 2.32, "LAK": 2.2, "HSE06": 2.39}, {"member": "cell 2, site 102, O 139 (Ga3)", "note": "Its form is of a sort that in HSE06 is almost never as stable as charge +1, except in Ga-rich films with no In.", "r²SCAN": 4.49, "LAK": 4.24, "HSE06": 4.67}, {"member": "cell 2, site 115, O 121 (Ga2Zn)", "note": "Its form lies over another that a wider search found at its site. Its form is of a sort that in HSE06 is almost never as stable as charge +1, except in Ga-rich films with no In.", "r²SCAN": 5.25, "LAK": 4.9, "HSE06": 5.42}, {"member": "cell 2, site 115, from a later search, O 119 (Ga2Zn)", "note": "Its form is of a sort that in HSE06 is almost never as stable as charge +1, except in Ga-rich films with no In.", "r²SCAN": 4.89, "LAK": 4.6, "HSE06": 5.07}, {"member": "cell 2, site 98, O 112 (Ga2Zn)", "note": "Its form lies over another that a wider search found at its site. Its form is of a sort that in HSE06 is almost never as stable as charge +1, except in Ga-rich films with no In.", "r²SCAN": 4.29, "LAK": 4.11, "HSE06": 4.42}, {"member": "cell 2, site 98, from a later search, O 141 (GaZn2)", "note": "Its form is shallow in r²SCAN, and may ionise in a larger cell. Its form lies over another that a wider search found at its site. Its form is of a sort that in HSE06 is almost never as stable as charge +1, except in Ga-rich films with no In.", "r²SCAN": 5.42, "LAK": 5.2, "HSE06": 5.62}, {"member": "cell 3, site 128, O 150 (GaZn2)", "note": "Its form lies over another that a wider search found at its site. Its form is of a sort that in HSE06 is almost never as stable as charge +1, except in Ga-rich films with no In.", "r²SCAN": 4.59, "LAK": 4.15, "HSE06": 4.8}, {"member": "cell 3, site 78, O 114 (Ga2Zn2)", "note": "Its form is shallow in r²SCAN, and may ionise in a larger cell. Its form is of a sort that in HSE06 is almost never as stable as charge +1, except in Ga-rich films with no In.", "r²SCAN": 1.95, "LAK": 1.85, "HSE06": 2.12}, {"member": "cell 3, site 89, O 141 (Ga2Zn)", "note": "Its form leaves a lasting rearrangement of the film. Its form lies over another that a wider search found at its site. Its form is of a sort that in HSE06 is almost never as stable as charge +1, except in Ga-rich films with no In.", "r²SCAN": 5.77, "LAK": 5.36, "HSE06": 6.0}, {"member": "cell 4, site 106, O 103 (Ga2Zn2)", "note": "Its form is of a sort that in HSE06 is almost never as stable as charge +1, except in Ga-rich films with no In.", "r²SCAN": 2.73, "LAK": 2.52, "HSE06": 2.87}, {"member": "cell 4, site 148, O 88 (Ga2Zn)", "note": "Its form is of a sort that in HSE06 is almost never as stable as charge +1, except in Ga-rich films with no In.", "r²SCAN": 5.79, "LAK": 5.44, "HSE06": 6.01}, {"member": "cell 4, site 72, O 130 (GaZn2)", "note": "Its form leaves a lasting rearrangement of the film. Its form is of a sort that in HSE06 is almost never as stable as charge +1, except in Ga-rich films with no In.", "r²SCAN": 4.19, "LAK": 3.88, "HSE06": 4.37}, {"member": "cell 5, site 101, O 156 (Ga3)", "note": "Its form is of a sort that in HSE06 is almost never as stable as charge +1, except in Ga-rich films with no In.", "r²SCAN": 5.26, "LAK": 4.96, "HSE06": 5.39}, {"member": "cell 5, site 148, O 99 (Ga2Zn)", "note": "Its form is of a sort that in HSE06 is almost never as stable as charge +1, except in Ga-rich films with no In.", "r²SCAN": 5.86, "LAK": 5.54, "HSE06": 6.03}, {"member": "cell 5, site 79, O 144 (Ga2Zn)", "note": "Its form is of a sort that in HSE06 is almost never as stable as charge +1, except in Ga-rich films with no In.", "r²SCAN": 6.35, "LAK": 6.13, "HSE06": 6.5}, {"member": "cell 6, site 107, O 80 (Ga2Zn)", "note": "Its form leaves a lasting rearrangement of the film. Its form is of a sort that in HSE06 is almost never as stable as charge +1, except in Ga-rich films with no In.", "r²SCAN": 3.93, "LAK": 3.62, "HSE06": 4.06}, {"member": "cell 6, site 135, O 95 (Ga2Zn)", "note": "Its form is shallow in r²SCAN, and may ionise in a larger cell. Its form lies over another that a wider search found at its site. Its form is of a sort that in HSE06 is almost never as stable as charge +1, except in Ga-rich films with no In.", "r²SCAN": 5.02, "LAK": 4.77, "HSE06": 5.25}, {"member": "cell 6, site 89, O 135 (GaZn2)", "note": "Its form is of a sort that in HSE06 is almost never as stable as charge +1, except in Ga-rich films with no In.", "r²SCAN": 5.15, "LAK": 4.85, "HSE06": 5.34}, {"member": "cell 7, site 116, O 76 (GaZn2)", "note": "Its form is of a sort that in HSE06 is almost never as stable as charge +1, except in Ga-rich films with no In.", "r²SCAN": 6.3, "LAK": 6.04, "HSE06": 6.45}, {"member": "cell 7, site 82, O 88 (Ga2Zn)", "note": "Its form is of a sort that in HSE06 is almost never as stable as charge +1, except in Ga-rich films with no In.", "r²SCAN": 5.68, "LAK": 5.32, "HSE06": 5.88}, {"member": "cell 7, site 87, O 132 (Ga2Zn)", "note": "Its form is of a sort that in HSE06 is almost never as stable as charge +1, except in Ga-rich films with no In.", "r²SCAN": 4.73, "LAK": 4.52, "HSE06": 4.9}, {"member": "cell 8, site 138, O 120 (GaZn2)", "note": "Its form is of a sort that in HSE06 is almost never as stable as charge +1, except in Ga-rich films with no In.", "r²SCAN": 4.86, "LAK": 4.6, "HSE06": 5.04}, {"member": "cell 8, site 152, O 126 (GaZn2)", "note": "Its form is of a sort that in HSE06 is almost never as stable as charge +1, except in Ga-rich films with no In.", "r²SCAN": 2.35, "LAK": 2.21, "HSE06": 2.49}, {"member": "cell 8, site 98, O 83 (Ga2Zn2)", "note": "Its form is of a sort that in HSE06 is almost never as stable as charge +1, except in Ga-rich films with no In. Its form relaxes to another structure in HSE06.", "r²SCAN": 3.83, "LAK": 3.65, "HSE06": 3.92}], "agreement": {"margin": 0.02, "all methods": {"on_each_member's_sign": {"agree": 27, "disagree": 0}, "on_each_pair's_order": {"agree": 340, "disagree": 4, "too_close_to_tell": 7}}, "LAK against r²SCAN": {"on_each_member's_sign": {"agree": 27, "disagree": 0}, "on_each_pair's_order": {"agree": 342, "disagree": 3, "too_close_to_tell": 6}, "mean_difference": -0.266, "mean_absolute_difference_as_percent_of_the_mean_size": 5.9, "mean_absolute_difference_in_changes_between_members_as_percent_of_their_mean_size": 7.3}, "HSE06 against r²SCAN": {"on_each_member's_sign": {"agree": 27, "disagree": 0}, "on_each_pair's_order": {"agree": 346, "disagree": 0, "too_close_to_tell": 5}, "mean_difference": 0.166, "mean_absolute_difference_as_percent_of_the_mean_size": 3.7, "mean_absolute_difference_in_changes_between_members_as_percent_of_their_mean_size": 3.4}}}, {"quantity": "the size of ⁶⁷Zn's C_Q at a metal with a share of the trapped electrons at charge −1 (with two electrons trapped on metals), in MHz", "methods_and_checks": ["Plane-wave PAW DFT in VASP 6.6.1, with the potentials In_d, Ga_d_GW, Zn, O and H, at 450 eV, in a periodic amorphous cell of about 72 metal atoms, made self-consistent at the one k-point (¼, ¼, ¼). Each run begins with a rough one in PBEsol, which in a charged cell gives a BRMIX warning, as it starts from neutral atoms. Every run is a single point at a structure that r²SCAN relaxed in our DFT code, in a cell that a learned potential had quenched. A defect's structure is a minimum from a search about one site. It needn't be the lowest there, nor its charge the stable one. The cell has one defect for about 100 O, and a uniform background cancels any charge. Its O are matched to the perfect film's by the least movement, which also names any vacant site, and a distance from the defect is from the nearest of that site and its H. r²SCAN and LAK are meta-GGAs, and HSE06 is a screened hybrid. A quadrupole coupling, as NMR sees it, is C_Q = eQV_zz/h, where V_zz is the largest principal value in size of the electric field gradient at the nucleus, with the atoms at rest and no spin. η is that tensor's asymmetry, from 0 to 1, and near 1 the sign of C_Q means little. Q is 2.85783 for ²H, −25.58 for ¹⁷O, 772 for ¹¹⁵In, 107 for ⁷¹Ga and 122 for ⁶⁷Zn, in mb (Pyykkö, Mol. Phys. 116, 1328, 2018), the last good to 8%. The cores are frozen, so their polarisation is left out. The atoms described are any H, any hydroxyl's O, the nearest metal to any H on metal and, where electrons are trapped, the nearby metal or pair of metals whose spheres gain most s electrons in r²SCAN. Beside an H, those must also match the metals that hold the electrons in our DFT code. If that leaves no O or no metal, the most changed one is added, which is that within 4 Å whose 1s level the defect moves most, up or down. In, Ga and Zn count as bonded to O within 2.65, 2.35 and 2.5 Å, and to H within 2.45, 2.2 and 2.25, and H to O within 1.3. Against PySCF's r²SCAN with all electrons in 11 small molecules, the gradients at In, Ga and Zn were on average 10 to 12% too small with the usual potentials, and 2 to 4% with semicore ones, which free the next s and p shells. With either they were about 4% too small at O, and 3% too large at H. In four cells of amorphous InGaZnO₄, semicore potentials raised In's by 10%, Ga's by 9% and Zn's by 4%. No value here is corrected for that. In five defects' cells with the usual potentials, a cutoff of 600 eV or four k-points moved an element's in r²SCAN by under 1% on average. No larger cell was tried, and no second code has repeated a film. Against seven measured couplings of Zn, Ga and O in crystalline oxides and hydroxides, r²SCAN's median miss was 20%, which misses our bar of 15%, LAK's 20% and HSE06's 18%. r²SCAN's were 20 to 26% too small at three Ga, 43% at the one Zn, and up to 17% too large at three O. With semicore potentials, which we tried afterwards, its median miss was 18%. We found none at In or H, or in a film."], "members": [{"member": "cell 1, site 110, Zn 40 (3 O)", "note": "Its form is of a sort that in HSE06 is almost never as stable as charge +1, except in Ga-rich films with no In.", "r²SCAN": 20.4, "LAK": 21.0, "HSE06": 20.9}, {"member": "cell 1, site 138, Zn 65 (2 O)", "note": "Its form lies over another that a wider search found at its site. Its form is of a sort that in HSE06 is almost never as stable as charge +1, except in Ga-rich films with no In.", "r²SCAN": 46.0, "LAK": 46.7, "HSE06": 46.4}, {"member": "cell 1, site 151, Zn 56 (3 O)", "note": "Its form lies over another that a wider search found at its site. Its form is of a sort that in HSE06 is almost never as stable as charge +1, except in Ga-rich films with no In.", "r²SCAN": 33.3, "LAK": 34.2, "HSE06": 34.4}, {"member": "cell 2, site 115, from a later search, Zn 49 (3 O)", "note": "Its form is of a sort that in HSE06 is almost never as stable as charge +1, except in Ga-rich films with no In.", "r²SCAN": 21.4, "LAK": 22.2, "HSE06": 22.8}, {"member": "cell 2, site 98, Zn 42 (3 O)", "note": "Its form lies over another that a wider search found at its site. Its form is of a sort that in HSE06 is almost never as stable as charge +1, except in Ga-rich films with no In.", "r²SCAN": 20.8, "LAK": 21.4, "HSE06": 22.2}, {"member": "cell 2, site 98, from a later search, Zn 44 (3 O)", "note": "Its form is shallow in r²SCAN, and may ionise in a larger cell. Its form lies over another that a wider search found at its site. Its form is of a sort that in HSE06 is almost never as stable as charge +1, except in Ga-rich films with no In.", "r²SCAN": 20.8, "LAK": 21.3, "HSE06": 22.1}, {"member": "cell 2, site 98, from a later search, Zn 60 (3 O)", "note": "Its form is shallow in r²SCAN, and may ionise in a larger cell. Its form lies over another that a wider search found at its site. Its form is of a sort that in HSE06 is almost never as stable as charge +1, except in Ga-rich films with no In.", "r²SCAN": 38.1, "LAK": 38.8, "HSE06": 38.9}, {"member": "cell 3, site 128, Zn 37 (3 O)", "note": "Its form lies over another that a wider search found at its site. Its form is of a sort that in HSE06 is almost never as stable as charge +1, except in Ga-rich films with no In.", "r²SCAN": 34.6, "LAK": 35.2, "HSE06": 35.1}, {"member": "cell 3, site 78, Zn 57 (3 O)", "note": "Its form is shallow in r²SCAN, and may ionise in a larger cell. Its form is of a sort that in HSE06 is almost never as stable as charge +1, except in Ga-rich films with no In.", "r²SCAN": 26.2, "LAK": 26.6, "HSE06": 27.0}, {"member": "cell 3, site 78, Zn 69 (3 O)", "note": "Its form is shallow in r²SCAN, and may ionise in a larger cell. Its form is of a sort that in HSE06 is almost never as stable as charge +1, except in Ga-rich films with no In.", "r²SCAN": 14.1, "LAK": 14.4, "HSE06": 15.0}, {"member": "cell 3, site 89, Zn 60 (2 O)", "note": "Its form leaves a lasting rearrangement of the film. Its form lies over another that a wider search found at its site. Its form is of a sort that in HSE06 is almost never as stable as charge +1, except in Ga-rich films with no In.", "r²SCAN": 41.1, "LAK": 41.8, "HSE06": 42.2}, {"member": "cell 4, site 106, Zn 42 (3 O)", "note": "Its form is of a sort that in HSE06 is almost never as stable as charge +1, except in Ga-rich films with no In.", "r²SCAN": 16.7, "LAK": 16.9, "HSE06": 17.6}, {"member": "cell 4, site 72, Zn 63 (3 O)", "note": "Its form leaves a lasting rearrangement of the film. Its form is of a sort that in HSE06 is almost never as stable as charge +1, except in Ga-rich films with no In.", "r²SCAN": 21.1, "LAK": 22.0, "HSE06": 22.4}, {"member": "cell 5, site 101, Zn 70 (2 O)", "note": "Its form is of a sort that in HSE06 is almost never as stable as charge +1, except in Ga-rich films with no In.", "r²SCAN": 54.0, "LAK": 54.0, "HSE06": 56.6}, {"member": "cell 6, site 135, Zn 38 (3 O)", "note": "Its form is shallow in r²SCAN, and may ionise in a larger cell. Its form lies over another that a wider search found at its site. Its form is of a sort that in HSE06 is almost never as stable as charge +1, except in Ga-rich films with no In.", "r²SCAN": 20.5, "LAK": 21.5, "HSE06": 22.5}, {"member": "cell 6, site 135, Zn 68 (3 O)", "note": "Its form is shallow in r²SCAN, and may ionise in a larger cell. Its form lies over another that a wider search found at its site. Its form is of a sort that in HSE06 is almost never as stable as charge +1, except in Ga-rich films with no In.", "r²SCAN": 33.8, "LAK": 34.8, "HSE06": 35.6}, {"member": "cell 6, site 89, Zn 45 (3 O and 1 H)", "note": "Its form is of a sort that in HSE06 is almost never as stable as charge +1, except in Ga-rich films with no In.", "r²SCAN": 38.7, "LAK": 39.8, "HSE06": 39.3}, {"member": "cell 7, site 82, Zn 47 (3 O)", "note": "Its form is of a sort that in HSE06 is almost never as stable as charge +1, except in Ga-rich films with no In.", "r²SCAN": 23.1, "LAK": 23.8, "HSE06": 24.0}, {"member": "cell 7, site 87, Zn 44 (3 O)", "note": "Its form is of a sort that in HSE06 is almost never as stable as charge +1, except in Ga-rich films with no In.", "r²SCAN": 27.4, "LAK": 28.1, "HSE06": 29.6}, {"member": "cell 8, site 138, Zn 71 (3 O)", "note": "Its form is of a sort that in HSE06 is almost never as stable as charge +1, except in Ga-rich films with no In.", "r²SCAN": 16.7, "LAK": 17.8, "HSE06": 17.9}, {"member": "cell 8, site 152, Zn 66 (3 O)", "note": "Its form is of a sort that in HSE06 is almost never as stable as charge +1, except in Ga-rich films with no In.", "r²SCAN": 21.7, "LAK": 22.3, "HSE06": 22.6}, {"member": "cell 8, site 98, Zn 40 (3 O)", "note": "Its form is of a sort that in HSE06 is almost never as stable as charge +1, except in Ga-rich films with no In. Its form relaxes to another structure in HSE06.", "r²SCAN": 18.2, "LAK": 18.8, "HSE06": 19.3}, {"member": "cell 8, site 98, Zn 41 (2 O)", "note": "Its form is of a sort that in HSE06 is almost never as stable as charge +1, except in Ga-rich films with no In. Its form relaxes to another structure in HSE06.", "r²SCAN": 36.9, "LAK": 37.6, "HSE06": 38.6}], "agreement": {"margin": 0.2, "all methods": {"on_each_member's_sign": {"agree": 23, "disagree": 0}, "on_each_pair's_order": {"agree": 241, "disagree": 3, "too_close_to_tell": 9}}, "LAK against r²SCAN": {"on_each_member's_sign": {"agree": 23, "disagree": 0}, "on_each_pair's_order": {"agree": 246, "disagree": 0, "too_close_to_tell": 7}, "mean_difference": 0.67, "mean_absolute_difference_as_percent_of_the_mean_size": 2.4, "mean_absolute_difference_in_changes_between_members_as_percent_of_their_mean_size": 2.6}, "HSE06 against r²SCAN": {"on_each_member's_sign": {"agree": 23, "disagree": 0}, "on_each_pair's_order": {"agree": 242, "disagree": 3, "too_close_to_tell": 8}, "mean_difference": 1.19, "mean_absolute_difference_as_percent_of_the_mean_size": 4.2, "mean_absolute_difference_in_changes_between_members_as_percent_of_their_mean_size": 5.3}}}, {"quantity": "the size of ⁶⁷Zn's C_Q at the nearest metal to an H on metal at charge +1, in MHz", "methods_and_checks": ["Plane-wave PAW DFT in VASP 6.6.1, with the potentials In_d, Ga_d_GW, Zn, O and H, at 450 eV, in a periodic amorphous cell of about 72 metal atoms, made self-consistent at the one k-point (¼, ¼, ¼). Each run begins with a rough one in PBEsol, which in a charged cell gives a BRMIX warning, as it starts from neutral atoms. Every run is a single point at a structure that r²SCAN relaxed in our DFT code, in a cell that a learned potential had quenched. A defect's structure is a minimum from a search about one site. It needn't be the lowest there, nor its charge the stable one. The cell has one defect for about 100 O, and a uniform background cancels any charge. Its O are matched to the perfect film's by the least movement, which also names any vacant site, and a distance from the defect is from the nearest of that site and its H. r²SCAN and LAK are meta-GGAs, and HSE06 is a screened hybrid. A quadrupole coupling, as NMR sees it, is C_Q = eQV_zz/h, where V_zz is the largest principal value in size of the electric field gradient at the nucleus, with the atoms at rest and no spin. η is that tensor's asymmetry, from 0 to 1, and near 1 the sign of C_Q means little. Q is 2.85783 for ²H, −25.58 for ¹⁷O, 772 for ¹¹⁵In, 107 for ⁷¹Ga and 122 for ⁶⁷Zn, in mb (Pyykkö, Mol. Phys. 116, 1328, 2018), the last good to 8%. The cores are frozen, so their polarisation is left out. The atoms described are any H, any hydroxyl's O, the nearest metal to any H on metal and, where electrons are trapped, the nearby metal or pair of metals whose spheres gain most s electrons in r²SCAN. Beside an H, those must also match the metals that hold the electrons in our DFT code. If that leaves no O or no metal, the most changed one is added, which is that within 4 Å whose 1s level the defect moves most, up or down. In, Ga and Zn count as bonded to O within 2.65, 2.35 and 2.5 Å, and to H within 2.45, 2.2 and 2.25, and H to O within 1.3. Against PySCF's r²SCAN with all electrons in 11 small molecules, the gradients at In, Ga and Zn were on average 10 to 12% too small with the usual potentials, and 2 to 4% with semicore ones, which free the next s and p shells. With either they were about 4% too small at O, and 3% too large at H. In four cells of amorphous InGaZnO₄, semicore potentials raised In's by 10%, Ga's by 9% and Zn's by 4%. No value here is corrected for that. In five defects' cells with the usual potentials, a cutoff of 600 eV or four k-points moved an element's in r²SCAN by under 1% on average. No larger cell was tried, and no second code has repeated a film. Against seven measured couplings of Zn, Ga and O in crystalline oxides and hydroxides, r²SCAN's median miss was 20%, which misses our bar of 15%, LAK's 20% and HSE06's 18%. r²SCAN's were 20 to 26% too small at three Ga, 43% at the one Zn, and up to 17% too large at three O. With semicore potentials, which we tried afterwards, its median miss was 18%. We found none at In or H, or in a film."], "members": [{"member": "cell 1, site 110, Zn 52 (3 O and 1 H)", "note": "Its form leaves a lasting rearrangement of the film.", "r²SCAN": 22.8, "LAK": 23.1, "HSE06": 23.6}, {"member": "cell 1, site 138, Zn 63 (3 O and 1 H)", "note": "Its form leaves a lasting rearrangement of the film.", "r²SCAN": 8.1, "LAK": 8.2, "HSE06": 8.5}, {"member": "cell 2, site 115, Zn 49 (3 O and 1 H)", "r²SCAN": 17.4, "LAK": 17.6, "HSE06": 18.3}, {"member": "cell 2, site 98, Zn 60 (3 O and 1 H)", "r²SCAN": 16.6, "LAK": 17.1, "HSE06": 17.3}, {"member": "cell 3, site 128, Zn 66 (2 O and 1 H)", "r²SCAN": 50.3, "LAK": 51.1, "HSE06": 51.4}, {"member": "cell 4, site 106, Zn 38 (4 O and 1 H)", "r²SCAN": 15.6, "LAK": 16.0, "HSE06": 16.2}, {"member": "cell 6, site 135, Zn 46 (3 O and 1 H)", "r²SCAN": 25.3, "LAK": 25.6, "HSE06": 25.8}, {"member": "cell 7, site 82, Zn 47 (3 O and 1 H)", "r²SCAN": 15.6, "LAK": 15.9, "HSE06": 16.3}, {"member": "cell 7, site 87, Zn 44 (3 O and 1 H)", "note": "Its form leaves a lasting rearrangement of the film.", "r²SCAN": 22.1, "LAK": 22.1, "HSE06": 23.2}, {"member": "cell 8, site 98, Zn 41 (3 O and 1 H)", "r²SCAN": 24.6, "LAK": 25.0, "HSE06": 25.1}], "agreement": {"margin": 0.2, "all methods": {"on_each_member's_sign": {"agree": 10, "disagree": 0}, "on_each_pair's_order": {"agree": 44, "disagree": 0, "too_close_to_tell": 1}}, "LAK against r²SCAN": {"on_each_member's_sign": {"agree": 10, "disagree": 0}, "on_each_pair's_order": {"agree": 44, "disagree": 0, "too_close_to_tell": 1}, "mean_difference": 0.33, "mean_absolute_difference_as_percent_of_the_mean_size": 1.5, "mean_absolute_difference_in_changes_between_members_as_percent_of_their_mean_size": 2.2}, "HSE06 against r²SCAN": {"on_each_member's_sign": {"agree": 10, "disagree": 0}, "on_each_pair's_order": {"agree": 44, "disagree": 0, "too_close_to_tell": 1}, "mean_difference": 0.73, "mean_absolute_difference_as_percent_of_the_mean_size": 3.3, "mean_absolute_difference_in_changes_between_members_as_percent_of_their_mean_size": 2.5}}}, {"quantity": "the size of ⁶⁷Zn's C_Q at the nearest metal to an H on metal at charge −1 (with two electrons trapped on metals), in MHz", "methods_and_checks": ["Plane-wave PAW DFT in VASP 6.6.1, with the potentials In_d, Ga_d_GW, Zn, O and H, at 450 eV, in a periodic amorphous cell of about 72 metal atoms, made self-consistent at the one k-point (¼, ¼, ¼). Each run begins with a rough one in PBEsol, which in a charged cell gives a BRMIX warning, as it starts from neutral atoms. Every run is a single point at a structure that r²SCAN relaxed in our DFT code, in a cell that a learned potential had quenched. A defect's structure is a minimum from a search about one site. It needn't be the lowest there, nor its charge the stable one. The cell has one defect for about 100 O, and a uniform background cancels any charge. Its O are matched to the perfect film's by the least movement, which also names any vacant site, and a distance from the defect is from the nearest of that site and its H. r²SCAN and LAK are meta-GGAs, and HSE06 is a screened hybrid. A quadrupole coupling, as NMR sees it, is C_Q = eQV_zz/h, where V_zz is the largest principal value in size of the electric field gradient at the nucleus, with the atoms at rest and no spin. η is that tensor's asymmetry, from 0 to 1, and near 1 the sign of C_Q means little. Q is 2.85783 for ²H, −25.58 for ¹⁷O, 772 for ¹¹⁵In, 107 for ⁷¹Ga and 122 for ⁶⁷Zn, in mb (Pyykkö, Mol. Phys. 116, 1328, 2018), the last good to 8%. The cores are frozen, so their polarisation is left out. The atoms described are any H, any hydroxyl's O, the nearest metal to any H on metal and, where electrons are trapped, the nearby metal or pair of metals whose spheres gain most s electrons in r²SCAN. Beside an H, those must also match the metals that hold the electrons in our DFT code. If that leaves no O or no metal, the most changed one is added, which is that within 4 Å whose 1s level the defect moves most, up or down. In, Ga and Zn count as bonded to O within 2.65, 2.35 and 2.5 Å, and to H within 2.45, 2.2 and 2.25, and H to O within 1.3. Against PySCF's r²SCAN with all electrons in 11 small molecules, the gradients at In, Ga and Zn were on average 10 to 12% too small with the usual potentials, and 2 to 4% with semicore ones, which free the next s and p shells. With either they were about 4% too small at O, and 3% too large at H. In four cells of amorphous InGaZnO₄, semicore potentials raised In's by 10%, Ga's by 9% and Zn's by 4%. No value here is corrected for that. In five defects' cells with the usual potentials, a cutoff of 600 eV or four k-points moved an element's in r²SCAN by under 1% on average. No larger cell was tried, and no second code has repeated a film. Against seven measured couplings of Zn, Ga and O in crystalline oxides and hydroxides, r²SCAN's median miss was 20%, which misses our bar of 15%, LAK's 20% and HSE06's 18%. r²SCAN's were 20 to 26% too small at three Ga, 43% at the one Zn, and up to 17% too large at three O. With semicore potentials, which we tried afterwards, its median miss was 18%. We found none at In or H, or in a film."], "members": [{"member": "cell 1, site 110, Zn 57 (3 O and 1 H)", "note": "Its form is of a sort that in HSE06 is almost never as stable as charge +1, except in Ga-rich films with no In.", "r²SCAN": 27.3, "LAK": 27.9, "HSE06": 28.5}, {"member": "cell 1, site 151, Zn 45 (3 O and 1 H)", "note": "Its form lies over another that a wider search found at its site. Its form is of a sort that in HSE06 is almost never as stable as charge +1, except in Ga-rich films with no In.", "r²SCAN": 21.7, "LAK": 22.1, "HSE06": 22.4}, {"member": "cell 1, site 151, from a later search, Zn 56 (3 O and 1 H)", "note": "Its form is of a sort that in HSE06 is almost never as stable as charge +1, except in Ga-rich films with no In.", "r²SCAN": 28.6, "LAK": 29.1, "HSE06": 29.1}, {"member": "cell 2, site 115, from a later search, Zn 41 (3 O and 1 H)", "note": "Its form is of a sort that in HSE06 is almost never as stable as charge +1, except in Ga-rich films with no In.", "r²SCAN": 41.3, "LAK": 42.0, "HSE06": 41.5}, {"member": "cell 2, site 98, Zn 51 (3 O and 1 H)", "note": "Its form lies over another that a wider search found at its site. Its form is of a sort that in HSE06 is almost never as stable as charge +1, except in Ga-rich films with no In.", "r²SCAN": 16.4, "LAK": 16.7, "HSE06": 16.9}, {"member": "cell 3, site 128, Zn 44 (3 O and 1 H)", "note": "Its form lies over another that a wider search found at its site. Its form is of a sort that in HSE06 is almost never as stable as charge +1, except in Ga-rich films with no In.", "r²SCAN": 16.6, "LAK": 16.8, "HSE06": 17.2}, {"member": "cell 4, site 106, Zn 38 (3 O and 1 H)", "note": "Its form is of a sort that in HSE06 is almost never as stable as charge +1, except in Ga-rich films with no In.", "r²SCAN": 31.6, "LAK": 31.9, "HSE06": 33.2}, {"member": "cell 6, site 107, Zn 53 (3 O and 1 H)", "note": "Its form leaves a lasting rearrangement of the film. Its form is of a sort that in HSE06 is almost never as stable as charge +1, except in Ga-rich films with no In.", "r²SCAN": 24.6, "LAK": 24.9, "HSE06": 25.4}, {"member": "cell 6, site 135, Zn 46 (3 O and 1 H)", "note": "Its form is shallow in r²SCAN, and may ionise in a larger cell. Its form lies over another that a wider search found at its site. Its form is of a sort that in HSE06 is almost never as stable as charge +1, except in Ga-rich films with no In.", "r²SCAN": 30.7, "LAK": 31.2, "HSE06": 31.4}, {"member": "cell 7, site 82, Zn 52 (4 O and 1 H)", "note": "Its form is of a sort that in HSE06 is almost never as stable as charge +1, except in Ga-rich films with no In.", "r²SCAN": 25.7, "LAK": 26.3, "HSE06": 26.8}, {"member": "cell 8, site 98, Zn 65 (3 O and 1 H)", "note": "Its form is of a sort that in HSE06 is almost never as stable as charge +1, except in Ga-rich films with no In. Its form relaxes to another structure in HSE06.", "r²SCAN": 27.2, "LAK": 27.6, "HSE06": 28.0}], "agreement": {"margin": 0.2, "all methods": {"on_each_member's_sign": {"agree": 11, "disagree": 0}, "on_each_pair's_order": {"agree": 53, "disagree": 0, "too_close_to_tell": 2}}, "LAK against r²SCAN": {"on_each_member's_sign": {"agree": 11, "disagree": 0}, "on_each_pair's_order": {"agree": 53, "disagree": 0, "too_close_to_tell": 2}, "mean_difference": 0.436, "mean_absolute_difference_as_percent_of_the_mean_size": 1.6, "mean_absolute_difference_in_changes_between_members_as_percent_of_their_mean_size": 2.3}, "HSE06 against r²SCAN": {"on_each_member's_sign": {"agree": 11, "disagree": 0}, "on_each_pair's_order": {"agree": 53, "disagree": 0, "too_close_to_tell": 2}, "mean_difference": 0.791, "mean_absolute_difference_as_percent_of_the_mean_size": 3.0, "mean_absolute_difference_in_changes_between_members_as_percent_of_their_mean_size": 5.5}}}, {"quantity": "the size of ⁷¹Ga's C_Q at the nearest metal to an H on metal at charge −1 (with two electrons trapped on metals), in MHz", "methods_and_checks": ["Plane-wave PAW DFT in VASP 6.6.1, with the potentials In_d, Ga_d_GW, Zn, O and H, at 450 eV, in a periodic amorphous cell of about 72 metal atoms, made self-consistent at the one k-point (¼, ¼, ¼). Each run begins with a rough one in PBEsol, which in a charged cell gives a BRMIX warning, as it starts from neutral atoms. Every run is a single point at a structure that r²SCAN relaxed in our DFT code, in a cell that a learned potential had quenched. A defect's structure is a minimum from a search about one site. It needn't be the lowest there, nor its charge the stable one. The cell has one defect for about 100 O, and a uniform background cancels any charge. Its O are matched to the perfect film's by the least movement, which also names any vacant site, and a distance from the defect is from the nearest of that site and its H. r²SCAN and LAK are meta-GGAs, and HSE06 is a screened hybrid. A quadrupole coupling, as NMR sees it, is C_Q = eQV_zz/h, where V_zz is the largest principal value in size of the electric field gradient at the nucleus, with the atoms at rest and no spin. η is that tensor's asymmetry, from 0 to 1, and near 1 the sign of C_Q means little. Q is 2.85783 for ²H, −25.58 for ¹⁷O, 772 for ¹¹⁵In, 107 for ⁷¹Ga and 122 for ⁶⁷Zn, in mb (Pyykkö, Mol. Phys. 116, 1328, 2018), the last good to 8%. The cores are frozen, so their polarisation is left out. The atoms described are any H, any hydroxyl's O, the nearest metal to any H on metal and, where electrons are trapped, the nearby metal or pair of metals whose spheres gain most s electrons in r²SCAN. Beside an H, those must also match the metals that hold the electrons in our DFT code. If that leaves no O or no metal, the most changed one is added, which is that within 4 Å whose 1s level the defect moves most, up or down. In, Ga and Zn count as bonded to O within 2.65, 2.35 and 2.5 Å, and to H within 2.45, 2.2 and 2.25, and H to O within 1.3. Against PySCF's r²SCAN with all electrons in 11 small molecules, the gradients at In, Ga and Zn were on average 10 to 12% too small with the usual potentials, and 2 to 4% with semicore ones, which free the next s and p shells. With either they were about 4% too small at O, and 3% too large at H. In four cells of amorphous InGaZnO₄, semicore potentials raised In's by 10%, Ga's by 9% and Zn's by 4%. No value here is corrected for that. In five defects' cells with the usual potentials, a cutoff of 600 eV or four k-points moved an element's in r²SCAN by under 1% on average. No larger cell was tried, and no second code has repeated a film. Against seven measured couplings of Zn, Ga and O in crystalline oxides and hydroxides, r²SCAN's median miss was 20%, which misses our bar of 15%, LAK's 20% and HSE06's 18%. r²SCAN's were 20 to 26% too small at three Ga, 43% at the one Zn, and up to 17% too large at three O. With semicore potentials, which we tried afterwards, its median miss was 18%. We found none at In or H, or in a film."], "members": [{"member": "cell 1, site 138, Ga 23 (3 O and 1 H)", "note": "Its form lies over another that a wider search found at its site. Its form is of a sort that in HSE06 is almost never as stable as charge +1, except in Ga-rich films with no In.", "r²SCAN": 21.8, "LAK": 21.8, "HSE06": 22.7}, {"member": "cell 2, site 102, Ga 24 (3 O and 1 H)", "note": "Its form is of a sort that in HSE06 is almost never as stable as charge +1, except in Ga-rich films with no In.", "r²SCAN": 10.1, "LAK": 10.0, "HSE06": 10.3}, {"member": "cell 2, site 115, Ga 32 (3 O and 1 H)", "note": "Its form lies over another that a wider search found at its site. Its form is of a sort that in HSE06 is almost never as stable as charge +1, except in Ga-rich films with no In.", "r²SCAN": 20.1, "LAK": 20.0, "HSE06": 20.3}, {"member": "cell 2, site 98, from a later search, Ga 35 (3 O and 1 H)", "note": "Its form is shallow in r²SCAN, and may ionise in a larger cell. Its form lies over another that a wider search found at its site. Its form is of a sort that in HSE06 is almost never as stable as charge +1, except in Ga-rich films with no In.", "r²SCAN": 18.0, "LAK": 18.0, "HSE06": 19.0}, {"member": "cell 3, site 78, Ga 19 (3 O and 1 H)", "note": "Its form is shallow in r²SCAN, and may ionise in a larger cell. Its form is of a sort that in HSE06 is almost never as stable as charge +1, except in Ga-rich films with no In.", "r²SCAN": 9.2, "LAK": 9.1, "HSE06": 9.2}, {"member": "cell 3, site 89, Ga 14 (3 O and 1 H)", "note": "Its form leaves a lasting rearrangement of the film. Its form lies over another that a wider search found at its site. Its form is of a sort that in HSE06 is almost never as stable as charge +1, except in Ga-rich films with no In.", "r²SCAN": 18.1, "LAK": 18.1, "HSE06": 18.6}, {"member": "cell 4, site 72, Ga 13 (4 O and 1 H)", "note": "Its form leaves a lasting rearrangement of the film. Its form is of a sort that in HSE06 is almost never as stable as charge +1, except in Ga-rich films with no In.", "r²SCAN": 17.8, "LAK": 17.9, "HSE06": 18.5}, {"member": "cell 5, site 101, Ga 35 (3 O and 1 H)", "note": "Its form is of a sort that in HSE06 is almost never as stable as charge +1, except in Ga-rich films with no In.", "r²SCAN": 16.7, "LAK": 16.5, "HSE06": 17.0}, {"member": "cell 5, site 79, Ga 15 (3 O and 1 H)", "note": "Its form is of a sort that in HSE06 is almost never as stable as charge +1, except in Ga-rich films with no In.", "r²SCAN": 27.1, "LAK": 27.1, "HSE06": 27.6}, {"member": "cell 6, site 89, Ga 6 (3 O and 1 H)", "note": "Its form is of a sort that in HSE06 is almost never as stable as charge +1, except in Ga-rich films with no In.", "r²SCAN": 19.7, "LAK": 19.6, "HSE06": 20.3}, {"member": "cell 8, site 138, Ga 24 (3 O and 1 H)", "note": "Its form is of a sort that in HSE06 is almost never as stable as charge +1, except in Ga-rich films with no In.", "r²SCAN": 30.2, "LAK": 30.0, "HSE06": 31.1}, {"member": "cell 8, site 152, Ga 19 (3 O and 1 H)", "note": "Its form is of a sort that in HSE06 is almost never as stable as charge +1, except in Ga-rich films with no In.", "r²SCAN": 16.2, "LAK": 16.1, "HSE06": 16.6}], "agreement": {"margin": 0.2, "all methods": {"on_each_member's_sign": {"agree": 12, "disagree": 0}, "on_each_pair's_order": {"agree": 62, "disagree": 0, "too_close_to_tell": 4}}, "LAK against r²SCAN": {"on_each_member's_sign": {"agree": 12, "disagree": 0}, "on_each_pair's_order": {"agree": 63, "disagree": 0, "too_close_to_tell": 3}, "mean_difference": -0.0667, "mean_absolute_difference_as_percent_of_the_mean_size": 0.4, "mean_absolute_difference_in_changes_between_members_as_percent_of_their_mean_size": 1.5}, "HSE06 against r²SCAN": {"on_each_member's_sign": {"agree": 12, "disagree": 0}, "on_each_pair's_order": {"agree": 62, "disagree": 0, "too_close_to_tell": 4}, "mean_difference": 0.517, "mean_absolute_difference_as_percent_of_the_mean_size": 2.8, "mean_absolute_difference_in_changes_between_members_as_percent_of_their_mean_size": 5.6}}}, {"quantity": "the size of ⁷¹Ga's C_Q at the nearest metal to an H on metal at charge +1, in MHz", "methods_and_checks": ["Plane-wave PAW DFT in VASP 6.6.1, with the potentials In_d, Ga_d_GW, Zn, O and H, at 450 eV, in a periodic amorphous cell of about 72 metal atoms, made self-consistent at the one k-point (¼, ¼, ¼). Each run begins with a rough one in PBEsol, which in a charged cell gives a BRMIX warning, as it starts from neutral atoms. Every run is a single point at a structure that r²SCAN relaxed in our DFT code, in a cell that a learned potential had quenched. A defect's structure is a minimum from a search about one site. It needn't be the lowest there, nor its charge the stable one. The cell has one defect for about 100 O, and a uniform background cancels any charge. Its O are matched to the perfect film's by the least movement, which also names any vacant site, and a distance from the defect is from the nearest of that site and its H. r²SCAN and LAK are meta-GGAs, and HSE06 is a screened hybrid. A quadrupole coupling, as NMR sees it, is C_Q = eQV_zz/h, where V_zz is the largest principal value in size of the electric field gradient at the nucleus, with the atoms at rest and no spin. η is that tensor's asymmetry, from 0 to 1, and near 1 the sign of C_Q means little. Q is 2.85783 for ²H, −25.58 for ¹⁷O, 772 for ¹¹⁵In, 107 for ⁷¹Ga and 122 for ⁶⁷Zn, in mb (Pyykkö, Mol. Phys. 116, 1328, 2018), the last good to 8%. The cores are frozen, so their polarisation is left out. The atoms described are any H, any hydroxyl's O, the nearest metal to any H on metal and, where electrons are trapped, the nearby metal or pair of metals whose spheres gain most s electrons in r²SCAN. Beside an H, those must also match the metals that hold the electrons in our DFT code. If that leaves no O or no metal, the most changed one is added, which is that within 4 Å whose 1s level the defect moves most, up or down. In, Ga and Zn count as bonded to O within 2.65, 2.35 and 2.5 Å, and to H within 2.45, 2.2 and 2.25, and H to O within 1.3. Against PySCF's r²SCAN with all electrons in 11 small molecules, the gradients at In, Ga and Zn were on average 10 to 12% too small with the usual potentials, and 2 to 4% with semicore ones, which free the next s and p shells. With either they were about 4% too small at O, and 3% too large at H. In four cells of amorphous InGaZnO₄, semicore potentials raised In's by 10%, Ga's by 9% and Zn's by 4%. No value here is corrected for that. In five defects' cells with the usual potentials, a cutoff of 600 eV or four k-points moved an element's in r²SCAN by under 1% on average. No larger cell was tried, and no second code has repeated a film. Against seven measured couplings of Zn, Ga and O in crystalline oxides and hydroxides, r²SCAN's median miss was 20%, which misses our bar of 15%, LAK's 20% and HSE06's 18%. r²SCAN's were 20 to 26% too small at three Ga, 43% at the one Zn, and up to 17% too large at three O. With semicore potentials, which we tried afterwards, its median miss was 18%. We found none at In or H, or in a film."], "members": [{"member": "cell 1, site 151, Ga 15 (3 O and 1 H)", "r²SCAN": 16.3, "LAK": 16.4, "HSE06": 17.1}, {"member": "cell 2, site 102, Ga 23 (3 O and 1 H)", "r²SCAN": 19.8, "LAK": 19.9, "HSE06": 20.9}, {"member": "cell 3, site 78, Ga 19 (3 O and 1 H)", "r²SCAN": 15.4, "LAK": 15.4, "HSE06": 15.9}, {"member": "cell 3, site 89, Ga 14 (3 O and 1 H)", "r²SCAN": 15.8, "LAK": 15.9, "HSE06": 16.4}, {"member": "cell 4, site 148, Ga 21 (3 O and 1 H)", "r²SCAN": 17.5, "LAK": 17.3, "HSE06": 18.1}, {"member": "cell 4, site 72, Ga 19 (3 O and 1 H)", "r²SCAN": 15.5, "LAK": 15.7, "HSE06": 16.6}, {"member": "cell 5, site 101, Ga 26 (3 O and 1 H)", "r²SCAN": 12.1, "LAK": 12.0, "HSE06": 12.8}, {"member": "cell 5, site 148, Ga 4 (3 O and 1 H)", "r²SCAN": 30.6, "LAK": 30.5, "HSE06": 31.4}, {"member": "cell 5, site 79, Ga 32 (3 O and 1 H)", "r²SCAN": 26.8, "LAK": 26.6, "HSE06": 27.2}, {"member": "cell 6, site 107, Ga 17 (3 O and 1 H)", "r²SCAN": 11.7, "LAK": 11.5, "HSE06": 12.0}, {"member": "cell 6, site 89, Ga 13 (3 O and 1 H)", "r²SCAN": 14.7, "LAK": 14.8, "HSE06": 15.3}, {"member": "cell 7, site 116, Ga 8 (4 O and 1 H)", "r²SCAN": 20.3, "LAK": 20.5, "HSE06": 20.8}, {"member": "cell 8, site 138, Ga 0 (3 O and 1 H)", "r²SCAN": 9.1, "LAK": 9.1, "HSE06": 9.8}, {"member": "cell 8, site 152, Ga 28 (3 O and 1 H)", "r²SCAN": 12.9, "LAK": 12.9, "HSE06": 13.6}], "agreement": {"margin": 0.2, "all methods": {"on_each_member's_sign": {"agree": 14, "disagree": 0}, "on_each_pair's_order": {"agree": 88, "disagree": 0, "too_close_to_tell": 3}}, "LAK against r²SCAN": {"on_each_member's_sign": {"agree": 14, "disagree": 0}, "on_each_pair's_order": {"agree": 89, "disagree": 0, "too_close_to_tell": 2}, "mean_difference": 0.0, "mean_absolute_difference_as_percent_of_the_mean_size": 0.7, "mean_absolute_difference_in_changes_between_members_as_percent_of_their_mean_size": 2.6}, "HSE06 against r²SCAN": {"on_each_member's_sign": {"agree": 14, "disagree": 0}, "on_each_pair's_order": {"agree": 88, "disagree": 0, "too_close_to_tell": 3}, "mean_difference": 0.671, "mean_absolute_difference_as_percent_of_the_mean_size": 3.9, "mean_absolute_difference_in_changes_between_members_as_percent_of_their_mean_size": 4.1}}}]}